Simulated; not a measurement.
{"formula": "UCoSn", "space_group": "P-62m", "property": "Mössbauer parameters", "of": {"nucleus": "119Sn"}, "method": {"name": "r²SCAN", "program": "dft", "known_error": "In our tests its isomer shifts missed 27 measured ones by 0.12 mm/s on average, and its splittings were typically a quarter off, and too large for tin(II)."}, "notes": ["The parameters are for atoms at rest. Velocities are for the γ ray of 23.87 keV. The splitting has the sign of eQVzz, for the excited level's tabulated quadrupole moment Q of −132 mb (Stone, IAEA, INDC(NDS)-0833, 2021).", "The hyperfine field rests on the calculated magnetic order, leaves out its orbital and dipolar parts, and isn't given as a value. At Sb in Pd₂MnSb it was 15% too large (Phys. Rev. C 13, OSTI 7362589).", "The isomer shift is against CaSnO₃ or SnO₂, from the density at the nucleus by a straight line that is fitted to the measured shifts of 27 sites. How well it ranks similar crystals hasn't been tested.", "Spin–orbit coupling is left out, which can move the gradients at and beside U and Sn. In our tests it moved some heavy elements' by next to nothing, and Bi's in Bi₂Se₃ by over half.", "The gradients are those of the magnetic state, whose order, uneven filling of the orbitals or slight distortion can give a site a gradient or an asymmetry that the structure's symmetry forbids.", "Where the asymmetry is near 1, the signs and Vzz's axis say little.", "The remaining notes are on the crystal's structure and ground state.", "A partly filled 5f shell has several states in r²SCAN, and a calculation can end in one that is up to 0.1 eV per atom above the lowest, with another gap and another ranking of the magnetic orders. In our tests, r²SCAN's volumes for metals with moments on uranium ran from 4% too small to 7% too large.", "DFT can miss strong correlation in the 5f bands of uranium, so the real states at the Fermi level may be quite different.", "r²SCAN can give a metal moments that are too large, or that the real one lacks, and can choose the wrong order."], "caution": "The crystal's structure or ground state is in some doubt; see the notes after the results.", "structure": {"cell": {"a": 7.156, "c": 3.988}, "sites": [["U", "3f", 0.4225, 0, 0], ["Co", "1a", 0, 0, 0], ["Co", "2d", "1/3", "2/3", 0.5], ["Sn", "3g", 0.7522, 0, 0.5]], "relaxed_in": "r²SCAN", "starting_structure": "a calculated one from the Materials Project"}, "values": {"sites": {"Sn": {"isomer_shift_mm_per_s": 1.68, "quadrupole_splitting_mm_per_s": -0.67, "Vzz_1e21_V_per_m2": 7.1, "asymmetry": 0.95, "Vzz_axis": "at right angles to c", "contact_hyperfine_field_T": null}}}, "ground_state": {"method": "r²SCAN", "program": "dft", "energy_above_hull_meV_per_atom": 0, "magnetic_order": "ferrimagnetic"}, "notes_on_the_results": {"notes": ["At Sn the calculation gives a contact hyperfine field of −29.4 T, counted as positive along the crystal's net spin moment.", "By Löwdin's projections, Sn's valence shell holds 1.23 s and 2.81 p electrons, of which the p orbital along the axis of Vzz holds 0.88 electrons, and the two across it 0.97 each on average. These counts move charge from anions to cations, so they compare only between sites with like neighbours, and to about 0.03 electron. In our tests an imbalance of under 0.2 electron followed the gradient poorly. In a few test crystals an s electron was worth about +3.6 mm/s of shift, and a p electron −0.4.", "The remaining notes are on the crystal's structure and ground state.", "Learned potentials relaxed some other structures of this formula and put them higher, and DFT didn't calculate them, so one may still be lower.", "The ground state's moments on uranium are the spins alone, without the orbital moments that spin–orbit coupling brings. The real moments on uranium, and their order, may be quite different, and in many such metals they vanish."]}, "run_times": {"this_property": ["r²SCAN single point with electric field gradients, 2 runs (9 atoms, spin-polarised): 2.0 min (1,296 k-points) and 3.5 min (3,024 k-points) on 16 vCPUs (AMD EPYC).", "r²SCAN single point (9 atoms, 637 k-points, spin-polarised): 4.2 min on 4 vCPUs (AMD EPYC).", "Together these used 1.8 vCPU-hours."]}}